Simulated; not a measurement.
{"formula": "KEuCr2O8", "space_group": "C2/m", "property": "effective masses", "method": {"name": "r²SCAN without spin–orbit coupling or phonons, as the bare bands' conductivity masses, averaged over each edge's carriers at 300 K", "program": "The DFT code and BoltzTraP2 26.3.1"}, "notes": ["A carrier's mass is the harmonic mean over directions.", "The distance to the next band is the least at one k-point, among the states within 0.1 eV of the edge.", "A density-of-states mass is that of one band with both spins which would hold as many carriers.", "Spin–orbit coupling on its heavy atoms can change the masses markedly.", "The moments are held in their order, which a real crystal may have lost at 300 K. Another order, even of nearly the same energy, can halve or double a heavy mass.", "Values are capped at 50 mₑ. A heavier mass is only rough, and the interpolation's noise can make it far too light.", "Coordinates of k are in the reciprocal axes of the conventional cell.", "The remaining notes are on the crystal's structure and ground state.", "r²SCAN puts Eu's filled 4f levels too high, which narrows the gap of a compound of divalent Eu or closes it, and its volume can be 5% too small. It also binds trivalent Eu too weakly, by about 0.6 eV for each Eu atom beyond its usual error, in our test against measurement.", "Beside the open 4f shell of trivalent Ce, Eu or Yb, the gap in r²SCAN usually opens at the 4f levels, and was 4 to 8 times too narrow in our tests on five oxides.", "r²SCAN can choose the wrong magnetic order, or give one to a crystal that really has none."], "caution": "Some of these results are doubtful; see the notes after them.", "values": {"electron_mass_mₑ": 22, "electron_masses_by_direction_mₑ": {"along a": 10, "along b": 25, "normal to the ab plane": "over 50"}, "electron_density_of_states_mass_mₑ": 10, "effective_density_of_conduction_states_at_300_K_per_cm3": 8e+20, "conduction_bottom_at": "zone-boundary point k = (0, 0, 0.5)", "distance_to_the_next_conduction_band_of_its_spin_eV": 1.97, "distance_to_the_conduction_bottom_of_the_other_spin_eV": 2.06, "hole_mass_mₑ": 10, "hole_masses_by_direction_mₑ": {"along a": 4.7, "along b": 14, "normal to the ab plane": "over 50"}, "hole_density_of_states_mass_mₑ": 6.9, "effective_density_of_valence_states_at_300_K_per_cm3": 4.5e+20, "valence_top_at": "zone-boundary point k = (1, 0, 0)", "distance_to_the_next_valence_band_of_its_spin_eV": 0.01, "distance_to_the_valence_top_of_the_other_spin_eV": 0.38}, "structure": {"cell": {"a": 8.933, "b": 5.834, "c": 8.062, "beta": 92.2}, "sites": [["K", "2a", 0, 0, 0], ["Eu", "2c", 0, 0, 0.5], ["Cr", "4i", 0.3776, 0, 0.7267], ["O", "4i", 0.2509, 0, 0.5732], ["O", "4i", 0.3012, 0, 0.9023], ["O", "8j", 0.0181, 0.2659, 0.2893]], "relaxed_in": "r²SCAN", "starting_structure": "a guess, made by putting other elements into another crystal's structure, and relaxing or resizing it with learned potentials"}, "ground_state": {"method": "r²SCAN", "program": "dft", "energy_above_hull_meV_per_atom": 1, "magnetic_order": "ferromagnetic", "kind_of_order_is_decided_in_this_method": false}, "notes_on_the_results": {"notes": ["Electrons, whose edge lies at the zone-boundary point k = (0, 0, 0.5): 10.5 mₑ along a, 25.1 along b and 520 normal to the ab plane, with a harmonic mean of 21.8. Their density-of-states mass, that of one band with both spins which would hold as many carriers as all their valleys do, is 10.1 mₑ. At the edge's own wavevector, the next band of its spin lies 2.01 eV higher. Among the states within 0.1 eV of the edge, that vertical distance falls to about 1.97 eV. The other spin's edge lies about 2.06 eV higher.", "Holes, whose edge lies at the zone-boundary point k = (1, 0, 0): 4.74 mₑ along a, 14.0 along b and 190 normal to the ab plane, with a harmonic mean of 10.4. Their density-of-states mass, that of one band with both spins which would hold as many carriers as all their valleys do, is 6.90 mₑ. At the edge's own wavevector, the next band of its spin lies 0.18 eV lower. Among the states within 0.1 eV of the edge, that vertical distance falls to about 0.01 eV. The other spin's edge lies about 0.38 eV lower.", "HSE06 puts the conduction bottom near k = (0.25, 0.25, 0.33), so the electrons' masses may differ from these.", "HSE06 puts the valence top at zone-boundary point k = (0, 0, 0.5), so the holes' masses may differ from these.", "The gap of these bands, 0.68 eV, is well under HSE06's, 3.32, so their edges may be other states than the real ones, or have other shapes.", "The remaining notes are on the crystal's structure and ground state.", "The crystal's relaxation began in space group P-3 with 12 atoms in the primitive cell, and didn't keep that symmetry.", "Its Eu has a moment of about 6 μB, which marks it as trivalent, or nearly so. The real trivalent ion has no moment in its ground state, since its orbital moment, which is left out here, cancels its spin. r²SCAN also puts its one empty majority-spin 4f level at or just above the Fermi level, which closes any real gap or makes it far too narrow.", "The magnetic order is undecided, since an order that lay near or below parallel spins in rougher runs has no final run on this structure."], "on_the_method": {"known_error": "We have no test on magnets or on bands as narrow as its electrons' and holes', whose masses depend strongly on the functional, and whose real carriers often hop as small polarons."}}, "run_times": {"this_property": ["r²SCAN single point with band energies, 4 runs (12 atoms, 196 k-points, spin-polarised): from 24 s (bands at 305 k-points) to 32 s (bands at 320 k-points) on 16 vCPUs (AMD EPYC), summing to 1.8 min.", "BoltzTraP2, band interpolation and Boltzmann transport (12 atoms, 8 bands, 406 irreducible k-points): 5 s on 4 vCPUs (Intel Xeon).", "Together these used 29 vCPU-minutes."]}}